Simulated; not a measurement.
{"formula": "La2Au4ZnSn", "space_group": "P-3m1", "property": "plasma frequency and Fermi velocity", "method": {"name": "r²SCAN", "program": "The DFT code and BoltzTraP2 26.3.1", "known_error": "In our tests on 28 metals, its plasma frequencies missed the measured ones by 13% in the median and were mostly too high, most of all in the magnets Fe and FeSn, at 1.7 and 2.6 times the measured."}, "notes": ["BoltzTraP2 interpolated the bands from 2613 irreducible k-points. The sums over the Fermi surface are at 300 K, without spin–orbit coupling. The plasma frequency is Drude's, unscreened. All electrons are taken to have one mean free path λ, which isn't calculated. Correlations that make electrons heavier are left out."], "values": {"plasma_frequency_eV": 4.25, "rms_fermi_velocity_1e5_m_per_s": 4.63, "resistivity_times_mean_free_path_1e-16_ohm_m2": 14.6, "lowest_plasma_frequency_eV": 3.57, "highest_plasma_frequency_eV": 4.55, "resistivity_times_mean_free_path_along_best_axis_1e-16_ohm_m2": 13.3, "resistivity_times_mean_free_path_along_worst_axis_1e-16_ohm_m2": 18.3}, "structure": {"cell": {"a": 4.721, "c": 9.622}, "sites": [["La", "2d", "1/3", "2/3", 0.2493], ["Au", "2d", "1/3", "2/3", 0.6069], ["Au", "2d", "1/3", "2/3", 0.9275], ["Zn", "1a", 0, 0, 0], ["Sn", "1b", 0, 0, 0.5]], "relaxed_in": "r²SCAN", "starting_structure": "a calculated one from the Open Quantum Materials Database"}, "ground_state": {"method": "r²SCAN", "program": "dft", "energy_above_hull_meV_per_atom": 59, "magnetic_order": "none"}, "notes_on_the_results": {"notes": ["The plasma frequency is 4.55 eV in the ab plane and 3.57 along c, with a root mean square of 4.25. On their own k-mesh, these sums have 0.75 states per eV and atom at the Fermi level.", "The resistivity times λ is 13.3 × 10⁻¹⁶ Ω m² in the ab plane and 18.3 along c, with a harmonic mean of 14.6."]}, "run_times": {"this_property": ["r²SCAN single point with band energies (8 atoms, 300 k-points, bands at 54 k-points): 16 s on 4 vCPUs (AMD EPYC).", "r²SCAN single point with band energies, 9 runs (8 atoms, 300 k-points): from 9 s (bands at 136 k-points) to 35 s (bands at 1,306 k-points) on 16 vCPUs (AMD EPYC), summing to 3.0 min.", "BoltzTraP2, band interpolation and Boltzmann transport, 5 runs (8 atoms, 6 bands): from 5 s (54 irreducible k-points) to 47 s (2,613 irreducible k-points) on 4 vCPUs (AMD EPYC), summing to 78 s.", "Together these used 54 vCPU-minutes."]}}